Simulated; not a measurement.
{"formula": "KYCdBr6", "space_group": "P-31c", "property": "spin–orbit splittings at the band edges", "method": {"name": "r²SCAN with spin–orbit coupling", "program": "dft", "known_error": "In our tests on 11 semiconductors with no atom heavier than tellurium, r²SCAN's split-off energies were typically 5% under the measured ones (in Carrier and Wei, arXiv:cond-mat/0403409), while its gaps are usually too narrow, and its spin splittings have had only one test against measurement (Sakano et al., arXiv:1205.3005)."}, "notes": ["The bands, and so the gap, were made self-consistent with spin–orbit coupling, with no atom moved.", "The crystal has an inversion, which with time reversal keeps every level twofold, so no band's spins are split.", "The remaining notes are on the crystal's structure and ground state.", "The gap of a halide in r²SCAN+rVV10 is typically 25 to 35% too narrow, by our tests."], "values": {"r²SCAN_gap_without_the_coupling_eV": 4.06, "r²SCAN_gap_with_the_coupling_eV": 3.93, "valence_top_at": "Γ", "conduction_bottom_at": "Γ", "valence_spin_splitting_meV": 0, "valence_spin_splitting_coefficient_α_eV_Å": 0, "conduction_spin_splitting_meV": 0, "conduction_spin_splitting_coefficient_α_eV_Å": 0}, "structure": {"cell": {"a": 7.175, "c": 13.821}, "sites": [["K", "2b", 0, 0, 0], ["Y", "2c", "1/3", "2/3", 0.25], ["Cd", "2d", "2/3", "1/3", 0.25], ["Br", "12i", -0.0021, 0.3681, 0.1333]], "relaxed_in": "r²SCAN+rVV10", "starting_structure": "a calculated one from the Alexandria database"}, "ground_state": {"method": "r²SCAN+rVV10", "program": "dft", "energy_above_hull_meV_per_atom": 26, "magnetic_order": "none"}, "notes_on_the_results": {"notes": ["Without the coupling, neither edge is a threefold level that lies clear of the other bands, so no split-off energy is given."]}, "run_times": {"this_property": ["r²SCAN single point, 2 runs (18 atoms): 25 s (32 k-points) and 46 s (75 k-points) on 4 vCPUs (Intel Xeon).", "r²SCAN single point with band energies, 2 runs (18 atoms, 32 k-points): 6 s (bands at 16 k-points) and 11 s (bands at 28 k-points) on 16 vCPUs.", "r²SCAN+SOC single point with band energies (18 atoms, 32 k-points, with a search for the band edges over many further k-points): 17 s on 16 vCPUs (Intel Xeon).", "Together these used 14 vCPU-minutes."]}}